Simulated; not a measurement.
{"formula": "S2I2O11", "space_group": "Pna2_1", "property": "spin–orbit splittings at the band edges", "method": {"name": "r²SCAN with spin–orbit coupling", "program": "dft", "known_error": "In our tests on 11 semiconductors with no atom heavier than tellurium, r²SCAN's split-off energies were typically 5% under the measured ones (in Carrier and Wei, arXiv:cond-mat/0403409), while its gaps are usually too narrow, and its spin splittings have had only one test against measurement (Sakano et al., arXiv:1205.3005)."}, "notes": ["The bands, and so the gap, were made self-consistent with spin–orbit coupling, with no atom moved.", "Coordinates of k are in the reciprocal axes of the conventional cell.", "The remaining notes are on the crystal's structure and ground state.", "A real form can lie above another if it is made at high pressure or temperature. DFT can also misrank two forms, as r²SCAN puts rutile above anatase, and hcp Co above bcc.", "The gap in r²SCAN+rVV10 is typically 20 to 30% too narrow, by our tests.", "With spin–orbit coupling a gap in r²SCAN+rVV10 is usually too narrow, so it needn't be nearer the real one than the gap without."], "caution": "The crystal's structure or ground state is in some doubt; see the notes after the results.", "values": {"r²SCAN_gap_without_the_coupling_eV": 3.42, "r²SCAN_gap_with_the_coupling_eV": 3.31, "valence_top_at": "near k = (0, 0.42, 0)", "conduction_bottom_at": "zone-boundary point k = (0, 0.5, 0.5)", "valence_spin_splitting_meV": 6, "conduction_spin_splitting_meV": 0, "conduction_spin_splitting_coefficient_α_eV_Å": 0.08}, "structure": {"cell": {"a": 18.179, "b": 4.514, "c": 10.441}, "sites": [["S", "4a", 0.0981, 0.0293, 0], ["S", "4a", 0.153, 0.0141, 0.2526], ["I", "4a", 0.0474, 0.7747, 0.6901], ["I", "4a", 0.1985, 0.6884, 0.5638], ["O", "4a", 0.0458, 0.1637, 0.6893], ["O", "4a", 0.0497, 0.2613, 0.0537], ["O", "4a", 0.0584, 0.8084, 0.9271], ["O", "4a", 0.0901, 0.1512, 0.3102], ["O", "4a", 0.0915, 0.7134, 0.5231], ["O", "4a", 0.1241, 0.8353, 0.1245], ["O", "4a", 0.154, 0.7239, 0.7314], ["O", "4a", 0.1624, 0.1553, 0.9424], ["O", "4a", 0.1889, 0.7802, 0.3227], ["O", "4a", 0.2047, 0.2366, 0.2009], ["O", "4a", 0.2059, 0.302, 0.5493]], "relaxed_in": "r²SCAN+rVV10", "starting_structure": "a calculated one from the Materials Project"}, "ground_state": {"method": "r²SCAN+rVV10", "program": "dft", "energy_above_hull_meV_per_atom": 8, "magnetic_order": "none"}, "notes_on_the_results": {"notes": ["Without the coupling, neither edge is a threefold level that lies clear of the other bands, so no split-off energy is given.", "Spins at the valence edge: the band's two branches lie 6.0 meV apart. The edge lies 0.116 Å⁻¹ from the zone-boundary point k = (0, 0.5, 0), where time reversal makes them meet, and 15 meV higher than the band there. That is more than the splitting, so the edge has been moved by something else, and no linear coefficient describes it.", "Spins at the conduction edge: the band's two branches lie within 1 meV of each other. Near the zone-boundary point k = (0, 0.5, 0.5) they part by 2αk, with a linear coefficient α of 0.08 eV Å along [0 0 1] and next to nothing across it. The two branches carry next to no spin.", "The remaining notes are on the crystal's structure and ground state.", "The crystal lies 8 meV per atom above another structure of this formula, one from the Materials Project in space group P2_1/c, whose strongest bonds, judged by their lengths, form chains.", "The ground state's band edges weren't searched for again with spin–orbit coupling, so its gap with that may be too wide."]}, "run_times": {"this_property": ["r²SCAN single point (60 atoms, 12 k-points): 39 s on 4 vCPUs (AMD EPYC).", "r²SCAN single point (60 atoms, 42 k-points): 27 s on 16 vCPUs (AMD EPYC).", "r²SCAN single point with band energies, 3 runs (60 atoms, 12 k-points): from 34 s (bands at 22 k-points) to 41 s (bands at 27 k-points) on 16 vCPUs (AMD EPYC), summing to 1.9 min.", "r²SCAN+SOC single point with band energies (60 atoms, 12 k-points, with a search for the band edges over many further k-points): 7.8 min on 16 vCPUs (AMD EPYC).", "Together these used 2.8 vCPU-hours."]}}